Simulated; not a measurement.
{"formula": "Ba4ZrTi3O12", "space_group": "I4mm", "property": "core-level binding energy in X-ray photoemission", "of": {"line": "Ba 3d5/2"}, "method": {"name": "HSE06 without the valence electrons' spin–orbit coupling, with a core electron taken out of one atom in a supercell of 80 atoms, and the valence electrons relaxed (ΔSCF)", "program": "dft", "known_error": "In our tests without moments, this calculation in HSE06 put 15 measured lines of elements past Ti too low by 0.4 to 2.8 eV, and in our runs it put the 3d lines of Ba and Cs about 5 eV below estimates that add r²SCAN's shift to the metal's measured line, so only differences between one element's crystals should be set against measurements."}, "notes": ["The hole leaves the supercell charged. The DFT code adds 0.39 eV for its periodic images, with the electrons' permittivity of 5.0 to 5.4 that it gives in r²SCAN.", "Counted from the valence band's top, an energy tells as much of that top as of the atom's charge, and a spectrum that is counted from the Fermi level would lie higher.", "The energies are the calculation's own, with no measured line to set their scale. In the supercell, the DFT code's search for a lower state of the electrons was off. Satellites, vibrations and surfaces are left out.", "The remaining notes are on the crystal's structure and ground state.", "The gap in r²SCAN is typically 20 to 30% too narrow, by our tests."], "values": {"binding_energy_from_the_valence_band_top_eV": 772.76, "counted_from": "the valence band's top"}, "structure": {"cell": {"a": 8.073, "c": 8.209}, "sites": [["Ba", "8c", 0.2493, 0.2493, 0], ["Zr", "2a", 0, 0, 0.2525], ["Ti", "2a", 0, 0, 0.7505], ["Ti", "4b", 0, 0.5, 0.2376], ["O", "2a", 0, 0, -0.0004], ["O", "2a", 0, 0, 0.5147], ["O", "4b", 0, 0.5, 0.0163], ["O", "8d", 0.2496, 0, 0.7561], ["O", "8d", 0.2585, 0, 0.2594]], "relaxed_in": "r²SCAN", "starting_structure": "an ordered model of a disordered alloy, made by putting other elements into a structure from the Materials Project or the Crystallography Open Database and relaxing it with the learned potential PET-OMat"}, "ground_state": {"method": "r²SCAN", "program": "dft", "energy_above_hull_meV_per_atom": 7, "magnetic_order": "none"}, "notes_on_the_results": {"notes": ["The same calculation in plain r²SCAN gives 776.39 eV. Part of that difference is the core's own, and alike in all of the element's crystals."]}, "run_times": {"this_property": ["HSE06 single point (20 atoms, 16 k-points): 23 s on 16 vCPUs (AMD EPYC).", "r²SCAN DFPT permittivity and Born charges with their ground state (20 atoms, 4×4×4 k-mesh, further k-points of its own for the field's response): 17 s on 16 vCPUs (AMD EPYC).", "pydefect, image-charge correction: 1 s on 4 vCPUs (Intel Xeon).", "HSE06 ΔSCF core-level binding energy from a ground state and a spin-polarised core-hole run (80 atoms, 4 k-points): 17 min on 32 vCPUs (AMD EPYC).", "r²SCAN single point (20 atoms, 16 k-points): 12 s on 4 vCPUs (AMD EPYC).", "r²SCAN ΔSCF core-level binding energy from a ground state and a spin-polarised core-hole run (80 atoms, 4 k-points): 66 s on 16 vCPUs (AMD EPYC).", "Together these used 9.6 vCPU-hours."]}}